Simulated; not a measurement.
{"formula": "CdS", "space_group": "I4/m", "property": "Bader charges", "method": {"name": "r²SCAN+rVV10, with Bader's analysis of the density", "program": "our DFT code", "known_error": "In our tests on over 100 crystals, our DFT code's and VASP's mean charges of an element differed by 0.01 e in the median, and by about 0.3 e at most, in perchlorates, where our DFT code's match a calculation with all the electrons."}, "notes": ["A Bader charge is not an oxidation state: in a salt it's usually smaller, and in an alloy it also counts how the atoms share the space.", "Our own script averages the atoms' charges, and gives any maximum of the density on a bond between two like atoms of a non-metal or metalloid to those atoms.", "The remaining notes are on the crystal's structure and ground state.", "The gap in r²SCAN+rVV10 is typically 20 to 30% too narrow, by our tests."], "caution": "The crystal's structure or ground state is in some doubt; see the notes after the results.", "values": {"mean_charges_e": {"Cd": 0.95, "S": -0.95}, "mean_basin_volumes_Å3": {"Cd": 21.5, "S": 31.7}}, "structure": {"cell": {"a": 10.696, "c": 4.172}, "sites": [["Cd", "8h", 0.1202, 0.2965, 0], ["S", "8h", 0.1102, 0.72, 0]], "relaxed_in": "r²SCAN+rVV10", "starting_structure": "a calculated one from the Alexandria database"}, "ground_state": {"method": "r²SCAN+rVV10", "program": "our DFT code", "energy_above_hull_meV_per_atom": 136, "magnetic_order": "none"}, "notes_on_the_results": {"notes": ["The basins leave out 11% of the cell, where the density is under 0.001 electrons per bohr³.", "The remaining notes are on the crystal's structure and ground state.", "The crystal lies 136 meV per atom above another structure of this formula, a measured one (COD 1011054) in space group P6_3mc."]}, "run_times": {"this_property": ["Our DFT code, r²SCAN+rVV10 single point with Bader charges (8 atoms, 160 k-points): 36 s on 4 vCPUs (Intel Xeon)."]}}